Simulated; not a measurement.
{"title": "Infrared bands before and after a step.", "sort": "dissociative adsorption", "process": "epitaxy on Si from the vapour, or its doping, pretreatment or contamination", "equation": "SiH₃Cl(g) → SiH₃* + Cl*", "surface": "Each dangling bond bears H, except at the reacting site. The site is two bonded surface atoms (Si and Si), which are bare. What it costs to uncover a site isn't counted. In the equation, * marks a group on the surface.", "molecules": ["chlorosilane"], "series": [{"what_changes": "the reaction", "here": "SiH₃Cl(g) → SiH₃* + Cl*"}, {"series": "dissociative adsorption, as the face changes (reaction: SiH₃Cl(g) → SiH₃* + Cl*; crystal: Si; cover of the other sites: H)", "what_changes": "the face"}, {"what_changes": "the crystal", "here": "Si, at two bonded surface atoms (bare Si and bare Si)"}, {"what_changes": "the site", "here": "at two bonded surface atoms (bare Si and bare Si)"}], "method": {"structures": "The slab has 5 atomic layers, and was built at the bulk's r²SCAN+rVV10 lattice constants. Its lowest layer is held, as is the underside's ending of H. The top's reconstruction and cover were chosen, and weren't tested against others. A learned potential (or in a few steps a rule) proposed the step's product, and r²SCAN+rVV10 in our DFT code relaxed it and the surface before the step. Lower forms may exist. The group at Si83 after the step was first turned by half a turn about its bond to Si5, from the top of its torsion. The periodic cell is 11.53 by 10.87 Å at 90°, with about 10 Å of vacuum along z. For this record each method relaxed all but the 24 held atoms again, in that same cell, by our quasi-Newton optimiser on VASP's forces, to 0.015 eV/Å unless a doubt says otherwise.", "dft": "Plane-wave PAW DFT in VASP 6.6.1, with a cutoff of 520 eV, a 2×2 mesh of k-points shifted from Γ by 0.5 and 0.5 of a step, Gaussian smearing of 0.02 eV, a dipole correction, and no spin unless a note says so. A value is r²SCAN+rVV10's unless it names another method.", "vibrations": "Each method's force constants are from central differences of its forces, at ±0.03 Å, or ±0.015 Å for an H on C, N, O, F or another H. Only the atoms whose positions are listed move: the added and the reacting groups, some other groups whose bond to H the step stretches, shortens or turns, and some of the atoms that hold them. The others are held in place, and atoms that a translation of the slab relates share their constants.", "bands": "A band gathers nearby modes with one assignment, and gives their summed intensity and their mean wavenumber, weighted by the intensities of r²SCAN+rVV10's modes. Another method's modes, and those with every moving H replaced by D, are matched by overlap, and left out where that is poor. Modes under 300 cm⁻¹ aren't given, nor the slab's own, nor most that are dark because like groups move out of phase. A band's coupling is the kinetic energy that the held neighbours would have as free masses, as a share of its own. It's stated from 4%, where the band is less sure, and the band is left out from 8%, or from 30% for a ligand's own motion. Some that are given still lie among the slab's own phonons, and would mix with them.", "assignments": "Our code makes the assignments, by each bond's share of the potential energy and the bends' kinetic energies. Shares are rough for bends, and for bonds in a ring or a bridge, so a name with a share under half is unsure too. “On” lists a group's bonded neighbours, and a dash says nothing of a bond's order. Symmetric and antisymmetric compare a bridge's bonds to like atoms, and otherwise the like bonds of the atom that is named first. A force constant is the Cartesian one between the bond's two atoms, along the bond, and not a valence one.", "intensities": "An intensity is the usual double-harmonic one, per mole of cells, for only the named directions of the field. The normal one is from the slope of the whole cell's dipole, so it includes the slab's screening, and is that for a field in the vacuum. That slope is found from the forces in fields of ±0.1 V/Å. The in-plane one sums both directions, from PBEsol's Born charges by perturbation theory, with no dipole correction. These are rough on so few k-points, and what their sum misses zero by is taken off the slab's own heavy atoms. ", "anharmonicity": "“With anharmonicity” is an estimate for stretches of H, which takes each bond as a Morse oscillator whose exponent is from DFT's forces at ±0.06 Å, with one exponent for all of a carbon's H. It's rough for hydrogen-bonded groups."}, "known_errors": ["Against 31 measured bands of groups on semiconductors, r²SCAN+rVV10's wavenumbers (with anharmonicity for stretches of H, and otherwise harmonic) are a median 0.6% off, or 12 cm⁻¹, with 12 too high. 30 are within 6%, and the worst is 7% off. Of 23 differences of 20 cm⁻¹ or more between like bands, 23 have the right sign, and their median error is 30%. That passed our marks, which were a median of 2.5%, nine in ten within 6%, four signs in five, and differences to 50%.", "Intensities weren't checked on surfaces. In 21 measured bands of 8 small gases, r²SCAN+rVV10's are a median 18% off, and lie between 0.7 and 1.6 times the measured ones, which are themselves unsure by 10 to 20%.", "On 10 structures, letting one more shell of atoms move moved the bands above 1200 cm⁻¹ by a median of under 0.1% (at most 0.9%), and moved or split the lower ones by a median 0.7% (at most 7.4%). The former's intensities of over 10 km/mol changed by a median of under 1% (at most 87%).", "On 10 structures, a cutoff of 800 eV with finer grids (or on a metal a finer k-mesh and semicore shells) moved the bands above 1200 cm⁻¹ by a median 0.4% (at most 0.9%), and moved or split the lower ones by a median 0.2% (at most 2.1%). The former's intensities of over 10 km/mol changed by a median 3% (at most 25%).", "Wavenumbers are unscaled, and are for this one structure at rest, with its periodic images moving in phase. Overtones, Fermi resonances, line widths, temperature, other conformers and sites, and coupling to groups that are held are all left out."], "before_the_step": {"moving_atoms": "Si₂H₂", "modes_given": "6 of 12", "bands": [{"assignment": "Si–H stretch of SiH on three Si", "at": "Si8 Si10", "modes": 2, "harmonic_per_cm": {"r²SCAN+rVV10": 2145, "rev-vdW-DF2": 2069, "PBEsol": 2082}, "range_per_cm": [2140, 2155], "with_anharmonicity_per_cm": 2064, "harmonic_with_D_per_cm": 1542, "bond_Å": {"r²SCAN+rVV10": 1.495, "rev-vdW-DF2": 1.507, "PBEsol": 1.509}, "force_constant_eV_per_Å2": 15.8}, {"assignment": "bend of SiH on three Si", "at": "Si8 Si10", "modes": 4, "harmonic_per_cm": {"r²SCAN+rVV10": 631, "rev-vdW-DF2": 606, "PBEsol": 592}, "range_per_cm": [605, 642], "harmonic_with_D_per_cm": 471}], "agreement": "rev-vdW-DF2's wavenumbers lie a mean 3.8% below r²SCAN+rVV10's. PBEsol's wavenumbers lie a mean 4.6% below r²SCAN+rVV10's.", "positions_Å": "Si8 3.84 6.81 13.62; Si10 1.92 8.15 13.64; H78 3.86 5.91 14.82; H80 1.91 9.00 14.87"}, "after_the_step": {"moving_atoms": "Si₅H₅Cl", "modes_given": "15 of 33", "bands": [{"assignment": "antisymmetric Si–H stretch of SiH₃ on Si", "at": "Si83", "modes": 2, "harmonic_per_cm": {"r²SCAN+rVV10": 2230, "rev-vdW-DF2": 2161, "PBEsol": 2154}, "range_per_cm": [2218, 2239], "with_anharmonicity_per_cm": 2153, "harmonic_with_D_per_cm": 1609, "normal_intensity_km_per_mol": {"r²SCAN+rVV10": 0.4, "rev-vdW-DF2": 0.2, "PBEsol": 2.2}, "bond_Å": {"r²SCAN+rVV10": 1.482, "rev-vdW-DF2": 1.494, "PBEsol": 1.499}, "force_constant_eV_per_Å2": 16.8}, {"assignment": "symmetric Si–H stretch of SiH₃ on Si", "at": "Si83", "modes": 1, "harmonic_per_cm": {"r²SCAN+rVV10": 2202, "rev-vdW-DF2": 2131, "PBEsol": 2130}, "with_anharmonicity_per_cm": 2124, "harmonic_with_D_per_cm": 1569, "bond_Å": {"r²SCAN+rVV10": 1.485, "rev-vdW-DF2": 1.497, "PBEsol": 1.5}, "force_constant_eV_per_Å2": 16.6}, {"assignment": "Si–H stretch of SiH on three Si", "at": "Si8 Si10", "modes": 2, "harmonic_per_cm": {"r²SCAN+rVV10": 2158, "rev-vdW-DF2": 2086, "PBEsol": 2084}, "range_per_cm": [2152, 2175], "by_field_per_cm": {"normal": 2162, "in_plane": 2157}, "with_anharmonicity_per_cm": 2080, "harmonic_with_D_per_cm": 1552, "bond_Å": {"r²SCAN+rVV10": 1.492, "rev-vdW-DF2": 1.504, "PBEsol": 1.508}, "force_constant_eV_per_Å2": 16.0}, {"assignment": "antisymmetric deformation of SiH₃ on Si", "at": "Si83", "modes": 2, "harmonic_per_cm": {"r²SCAN+rVV10": 934, "rev-vdW-DF2": 903, "PBEsol": 879}, "range_per_cm": [932, 938], "harmonic_with_D_per_cm": 669}, {"assignment": "umbrella of SiH₃ on Si", "at": "Si83", "modes": 1, "harmonic_per_cm": {"r²SCAN+rVV10": 861, "rev-vdW-DF2": 833, "PBEsol": 800}, "harmonic_with_D_per_cm": 638}, {"assignment": "bend of SiH on three Si", "at": "Si8 Si10", "modes": 4, "harmonic_per_cm": {"r²SCAN+rVV10": 637, "rev-vdW-DF2": 614, "PBEsol": 597}, "range_per_cm": [603, 652], "harmonic_with_D_per_cm": 476, "normal_intensity_km_per_mol": {"r²SCAN+rVV10": 2.0, "rev-vdW-DF2": 1.9, "PBEsol": 1.6}}, {"assignment": "rock of SiH₃ on Si", "at": "Si83", "share_percent": 67, "mixed_with": "motion of the slab's own bonds (25%)", "modes": 2, "harmonic_per_cm": {"r²SCAN+rVV10": 532, "rev-vdW-DF2": 516, "PBEsol": 506}, "range_per_cm": [522, 536]}, {"assignment": "Si–Cl stretch of Cl on Si", "at": "Cl84", "share_percent": 78, "mixed_with": "motion of the slab's own bonds (19%)", "modes": 1, "harmonic_per_cm": {"r²SCAN+rVV10": 498, "rev-vdW-DF2": 476, "PBEsol": 484}, "bond_Å": {"r²SCAN+rVV10": 2.094, "rev-vdW-DF2": 2.114, "PBEsol": 2.099}, "force_constant_eV_per_Å2": 12.4}], "agreement": "rev-vdW-DF2's wavenumbers lie a mean 3.4% below r²SCAN+rVV10's, and it agrees on the order of 7 of 7 pairs of bands 20 to 200 cm⁻¹ apart. PBEsol's wavenumbers lie a mean 4.6% below r²SCAN+rVV10's, and it agrees on the order of 7 of 7 pairs of bands 20 to 200 cm⁻¹ apart.", "positions_Å": "Si2 3.84 1.40 13.57; Si5 5.77 2.73 13.65; Si8 3.84 6.81 13.63; Si10 1.91 8.14 13.63; H78 3.81 5.92 14.83; H80 1.86 8.99 14.85; Si83 5.60 3.64 15.82; Cl84 3.85 0.29 15.34; H85 6.38 2.75 16.72; H86 6.11 5.03 15.95; H87 4.17 3.63 16.24"}, "difference_spectrum": {"about": "r²SCAN+rVV10's harmonic spectrum of the moving groups alone, after the step less before, for a field along the normal, with Gaussian lines 20 cm⁻¹ wide at half height. A band that only shifts makes a loss beside a gain, though one of the two can be too low or too weak to be listed. Gases aren't included. Nor are any groups that were held, whose intensities can change by as much or more, as an adsorbate screens or turns them.", "peaks": [{"per_cm": 2202, "mostly": "symmetric Si–H stretch of SiH₃ on Si"}, {"per_cm": 2178, "mostly": "Si–H stretch of SiH on three Si"}, {"per_cm": 2139, "mostly": "Si–H stretch of SiH on three Si"}], "held_groups": "By PBEsol's forces in fields of ±0.1 V/Å, and with each bond as a local mode, the held bonds' stretches' summed normal intensity goes from 59 to 41 km/mol for 8 Si–H."}, "run_times": ["r²SCAN+rVV10 relaxation in VASP, after a rough warm-up in PBEsol, 2 runs (82 to 87 atoms): 321 to 2,079 s each on 32 vCPUs (AMD EPYC).", "r²SCAN+rVV10 force constants and dipole derivatives by finite differences in VASP, after a rough warm-up in PBEsol, 5 runs (82 to 87 atoms): 795 to 3,465 s each on 32 vCPUs (AMD EPYC, Intel Xeon).", "r²SCAN+rVV10 forces in two fields along the normal in VASP, after a rough warm-up in PBEsol, 2 runs (82 to 87 atoms): 356 to 465 s each on 32 vCPUs (AMD EPYC).", "rev-vdW-DF2 relaxation in VASP, after a rough warm-up in PBEsol, 2 runs (82 to 87 atoms): 1,021 to 2,257 s each on 16 vCPUs (AMD EPYC).", "rev-vdW-DF2 force constants and dipole derivatives by finite differences in VASP, after a rough warm-up in PBEsol, 3 runs (82 to 87 atoms): 3,317 to 5,399 s each on 16 vCPUs (AMD EPYC).", "rev-vdW-DF2 forces in two fields along the normal in VASP, after a rough warm-up in PBEsol, 2 runs (82 to 87 atoms): 441 to 561 s each on 16 vCPUs (AMD EPYC).", "PBEsol relaxation in VASP, after a rough warm-up in PBEsol, 2 runs (82 to 87 atoms): 325 to 936 s each on 16 vCPUs (AMD EPYC).", "PBEsol force constants and dipole derivatives by finite differences in VASP, after a rough warm-up in PBEsol, 3 runs (82 to 87 atoms): 1,449 to 3,392 s each on 16 vCPUs (AMD EPYC, Intel Xeon).", "PBEsol Born charges by perturbation theory in VASP, after a rough warm-up in PBEsol, 2 runs (82 to 87 atoms): 743 to 1,225 s each on 16 vCPUs (AMD EPYC, Intel Xeon).", "PBEsol forces in two fields along the normal in VASP, after a rough warm-up in PBEsol, 2 runs (82 to 87 atoms): 242 to 334 s each on 16 vCPUs (AMD EPYC)."]}